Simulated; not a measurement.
{"formula": "CoSi", "space_group": "P2_13", "property": "surface energy and work function", "of": {"face": "(1 1 0)", "termination": "Si, with CoSi at 0.58 Å beneath it as cut"}, "method": {"name": "r²SCAN on a slab", "program": "dft", "known_error": "In our r²SCAN tests, work functions were 0.2 eV too low on average and up to 0.7 (37 faces of 16 crystals), and five elements' mean surface energies within 21% of measurement; compounds' are untested."}, "notes": ["The slab has no spin, so any moment that Co would take up at the face is left out.", "The surface stress is rough: in our test on one face of a metal, it went from 0.8 to 1.9 N/m with the mesh and the thickness.", "The cut breaks 36.8 Co–Si (2.29 to 2.40 Å) and 14.7 Co–Co (2.70 Å) bonds per nm², for the two new faces together.", "The slab is bare and stoichiometric. A learned potential (PET-OMat) chose its cut and starting positions, from which r²SCAN relaxed it. A reconstruction may have been missed, and no other thickness was tried."], "caution": "The crystal's structure or ground state is in some doubt; see the notes after the results.", "structure": {"cell": {"a": 4.383}, "sites": [["Co", "4a", 0.1043, 0.1043, 0.1043], ["Si", "4a", 0.4065, 0.4065, 0.4065]], "relaxed_in": "r²SCAN", "starting_structure": "a measured one from the Crystallography Open Database", "slab": {"atoms": 32, "thickness_A": 12.4, "surface_cell": {"a": 4.38, "b": 6.2, "gamma": 90.0}}}, "values": {"surface_energy_J_per_m2": 2.17, "work_function_eV": 5.06, "tensile_surface_stress_averaged_over_directions_N_per_m": 3.2, "outer_atoms_move_out_from_slab_middle_A": {"Si": -0.05}}, "measured": ["Measured on CoSi (P213): work function 4.87 eV (polycrystal)."], "ground_state": {"method": "r²SCAN", "program": "dft", "energy_above_hull_meV_per_atom": 0, "magnetic_order": "none"}, "notes_on_the_results": {"notes": ["The remaining notes are on the crystal's structure and ground state.", "Learned potentials relaxed some other structures of this formula and put them higher, and DFT didn't calculate them, so one may still be lower."]}, "run_times": {"this_property": ["The learned potential PET-OMat, first guess at the structure, which DFT may not use (8 atoms): 10 s on 4 vCPUs (Intel Xeon).", "The learned potential PET-OMat, screening and relaxations of candidate slabs, 3 runs (at most 112 atoms): from 40 s (1 face) to 1.7 min (8 faces) on 16 vCPUs (Intel Xeon), summing to 3.3 min.", "r²SCAN relaxation in a fixed cell, 4 runs (cell with vacuum, 4 steps): from 2.2 min (24 atoms, 81 k-points) to 43 min (80 atoms, 24 k-points) on 16 vCPUs, summing to 52 min.", "r²SCAN single point, 5 runs: from 59 s (40 atoms, 81 k-points, cell with vacuum) to 17 min (80 atoms, 54 k-points, cell with vacuum) on 16 vCPUs, summing to 23 min.", "r²SCAN single point, 3 runs (8 atoms): from 44 s (2,535 k-points) to 2.1 min (2,106 k-points) on 4 vCPUs (Intel Xeon), summing to 4.1 min.", "Together these used 21 vCPU-hours.", "These runs were for 4 cuts of its faces together."]}}